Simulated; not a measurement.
{"formula": "La3VN5", "space_group": "I4/mcm", "property": "orbital make-up of the electronic states", "method": {"name": "r²SCAN, with Löwdin's projections of the states", "program": "our DFT code", "known_error": "In our tests on 61 crystals, our DFT code and VASP agreed within 0.05 eV on a centre and 1 point on a share nine times in ten, but another choice of orbitals often changes a share by 10 to 60% of itself, and typically moves a centre by 0.1 eV, or by 0.3 for an early metal's d and 0.7 for a metal's p."}, "notes": ["Our DFT code projects the states on free atoms' orbitals, made orthogonal by Löwdin's method, and our own script averages over energy, so counts and shares are approximate.", "A shell's centre is the mean energy of the middle 80% of its filled states, over all its element's atoms, and its marks are the means around their 10% and 90% points. Its count includes its share of the bonds, so a formally empty shell has one too.", "What a shell has below the lowest energy that is counted, as in the 2s bands of N, O and F, is left out, so its count can be short.", "Energies are from the Fermi level, and states are counted down to −12 eV. A shell may have gaps between its marks, so its centre is a mean and needn't be a level. Weight in a distant band can pull a mark far out, and the centre too.", "Densities of states are of both spins, and are converged to about 5%, except beside narrow peaks and in dips. Those at the Fermi level are averaged over about 0.1 eV, so beside a steep edge they take in its tail.", "The rest of the states lies in shells that aren't named, such as most elements' outer s, or in no orbital, as between the atoms. Most metals' empty p shells aren't projected on, so their neighbours' counts and shares take in part of that weight.", "The d shell of La is wide enough to take in part of the neighbours' states, so its weight in the filled states and at the Fermi level can be too high.", "The f shell of La is empty in the free atom, so its count is mixed in from other states, and its weight in the filled states and at the Fermi level depends much on the projection.", "The remaining notes are on the crystal's structure and ground state.", "r²SCAN can give a metal moments that are too large, or that the real one lacks, and can choose the wrong order."], "structure": {"cell": {"a": 6.893, "c": 11.396}, "sites": [["La", "4a", 0, 0, 0.25], ["La", "8h", 0.1745, 0.6745, 0], ["V", "4b", 0, 0.5, 0.25], ["N", "4c", 0, 0, 0], ["N", "16l", 0.1442, 0.6442, 0.3477]], "relaxed_in": "r²SCAN", "starting_structure": "a calculated one from the Alexandria database"}, "values": {"filled_shells": {"La 5d": {"electrons_per_atom": 1.4, "centre_eV": -2.14, "lower_mark_eV": -3.8, "upper_mark_eV": -0.8}, "La 4f": {"electrons_per_atom": 0.2, "centre_eV": -1.28, "lower_mark_eV": -2.8, "upper_mark_eV": -0.3}, "V 3d": {"electrons_per_atom": 3.2, "centre_eV": -2.64, "lower_mark_eV": -3.5, "upper_mark_eV": -1.6}, "N 2p": {"electrons_per_atom": 3.9, "centre_eV": -1.84, "lower_mark_eV": -3.2, "upper_mark_eV": -0.5}}, "states_at_the_fermi_level_per_eV_per_atom": 0.38, "mean_states_per_eV_per_atom_in_ranges_from_the_fermi_level": {"−1.5 to 0 eV": 0.69, "−0.3 to 0 eV": 0.46, "0 to 0.3 eV": 0.26, "0 to 1.5 eV": 0.074}, "shares_at_the_fermi_level_percent": {"N 2p": 80, "La 5d": 9, "La 4f": 6, "V 3d": 1, "the rest": 4}, "states_at_the_fermi_level_per_eV_per_atom_of_its_element": {"La 5d": 0.1, "La 4f": 0.063, "V 3d": 0.05, "N 2p": 0.55}}, "ground_state": {"method": "r²SCAN", "program": "our DFT code", "energy_above_hull_meV_per_atom": 20, "magnetic_order": "ferromagnetic"}, "notes_on_the_results": {"notes": ["Within 1.5 eV of the Fermi level the density of states, per eV and atom and averaged over about 0.1 eV, is highest (0.83) at the lower end of that range. Within 1.5 eV of the Fermi level it is lowest (0.000) at +1.20 eV."]}, "run_times": {"this_property": ["Our DFT code, r²SCAN single point with density of states (18 atoms, 6×6×6 k-mesh, 12×12×12 k-mesh for the density of states, spin-polarised): 64 s on 16 vCPUs (AMD EPYC)."]}}